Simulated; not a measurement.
{"formula": "C5H8N2", "space_group": "P2_1/c", "property": "orbital make-up of the electronic states", "method": {"name": "r²SCAN+rVV10, with Löwdin's projections of the states", "program": "our DFT code", "known_error": "In our tests on 61 crystals, our DFT code and VASP agreed within 0.05 eV on a centre and 1 point on a share nine times in ten, but another choice of orbitals often changes a share by 10 to 60% of itself, and typically moves a centre by 0.1 eV, or by 0.3 for an early metal's d and 0.7 for a metal's p."}, "notes": ["Our DFT code projects the states on free atoms' orbitals, made orthogonal by Löwdin's method, and our own script averages over energy, so counts and shares are approximate.", "A shell's centre is the mean energy of the middle 80% of its filled states, over all its element's atoms, and its marks are the means around their 10% and 90% points. Its count includes its share of the bonds, so a formally empty shell has one too.", "What a shell has below the lowest energy that is counted, as in the 2s bands of N, O and F, is left out, so its count can be short.", "Energies are from the valence-band top, and states are counted down to −12 eV. A shell may have gaps between its marks, so its centre is a mean and needn't be a level. Weight in a distant band can pull a mark far out, and the centre too.", "The shares of the highest filled and the lowest empty state are means over any states that are degenerate with them. Those within 0.3 eV can differ, since a flatter band nearby can outweigh that state.", "The rest of the states lies in shells that aren't named, such as most elements' outer s, or in no orbital, as between the atoms.", "The remaining notes are on the crystal's structure and ground state.", "In a crystal of molecules, the gap in r²SCAN+rVV10 was typically 35 to 45% narrower than by G₀W₀ in our tests."], "values": {"filled_shells": {"C 2p": {"electrons_per_atom": 2.8, "centre_eV": -5.06, "lower_mark_eV": -8.6, "upper_mark_eV": -0.8}, "H 1s": {"electrons_per_atom": 0.6, "centre_eV": -5.43, "lower_mark_eV": -8.5, "upper_mark_eV": -3.5}, "N 2p": {"electrons_per_atom": 3.3, "centre_eV": -4.14, "lower_mark_eV": -9.3, "upper_mark_eV": -1.3}}, "shares_within_0.3_eV_of_the_valence_band_top_percent": {"C 2p": 86, "N 2p": 9, "H 1s": 4, "the rest": 1}, "shares_within_0.3_eV_of_the_conduction_band_bottom_percent": {"C 2p": 53, "N 2p": 22, "H 1s": 13, "the rest": 12}, "shares_of_the_highest_filled_state_percent": {"C 2p": 87, "N 2p": 9, "H 1s": 4, "the rest": 1}, "shares_of_the_lowest_empty_state_percent": {"C 2p": 54, "N 2p": 18, "H 1s": 15, "the rest": 13}}, "structure": {"cell": {"a": 8.054, "b": 7.15, "c": 11.16, "beta": 127.04}, "sites": [["C", "4e", 0.1232, 0.1676, 0.1893], ["C", "4e", 0.1637, 0.2224, 0.0915], ["C", "4e", 0.2479, 0.0535, 0.7554], ["C", "4e", 0.3081, 0.519, 0.0642], ["C", "4e", 0.3245, 0.6295, 0.3327], ["H", "4e", 0.0586, 0.0372, 0.1928], ["H", "4e", 0.1453, 0.158, -0.0034], ["H", "4e", 0.2032, 0.6384, 0.0107], ["H", "4e", 0.223, 0.7441, 0.2603], ["H", "4e", 0.3018, 0.0633, 0.4796], ["H", "4e", 0.3289, 0.6275, 0.4321], ["H", "4e", 0.4811, 0.6589, 0.3679], ["H", "4e", 0.4668, 0.5688, 0.1476], ["N", "4e", 0.1757, 0.1922, 0.7908], ["N", "4e", 0.2437, 0.0996, 0.6353]], "relaxed_in": "r²SCAN+rVV10", "starting_structure": "a measured one from the Crystallography Open Database"}, "ground_state": {"method": "r²SCAN+rVV10", "program": "our DFT code", "energy_above_hull_meV_per_atom": 145, "magnetic_order": "none"}, "notes_on_the_results": {"notes": ["The remaining notes are on the crystal's structure and ground state.", "Its volume ends 6% smaller than in the measured structure from which it began. The calculation leaves out thermal and zero-point expansion."]}, "run_times": {"this_property": ["Our DFT code, r²SCAN+rVV10 single point with density of states (60 atoms, 48 k-points, 392-point k-mesh for the density of states): 74 s on 16 vCPUs (AMD EPYC)."]}}